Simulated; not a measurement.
{"formula": "Pd7Zn", "space_group": "Fm-3m", "property": "magnetic moments under pressure", "method": {"name": "r²SCAN, from cells of slightly less and more volume with the shape and atoms relaxed, at 0 K", "program": "our DFT code", "known_error": "In our tests of r²SCAN on three strongly magnetic metals, the net moment's fall with pressure was within 12% of the measured one in two of them, but three times too small in YFe₂, and in 29 crystals whose d ln m/d ln V was 1 or more, another meta-GGA found no magnetic order in half, and typically differed by a factor of two in the rest."}, "caution": "The crystal's structure or ground state is in some doubt; see the notes after the results.", "structure": {"cell": {"a": 7.777}, "sites": [["Pd", "4a", 0, 0, 0], ["Pd", "24d", 0, 0.25, 0.25], ["Zn", "4b", 0.5, 0.5, 0.5]], "relaxed_in": "r²SCAN", "starting_structure": "a calculated one from the Open Quantum Materials Database"}, "values": {"log_moment_slope_with_log_volume": 10.5, "hydrostatic_bulk_modulus_GPa": 178}, "ground_state": {"method": "r²SCAN", "program": "our DFT code", "energy_above_hull_meV_per_atom": 8, "magnetic_order": "ferromagnetic", "kind_of_order_is_decided_in_this_method": false}, "repeats": [{"of": "a calculation under pressure", "report": ["This is VASP's calculation of the response to pressure, in r²SCAN, after the crystal was relaxed again.", "Under pressure: with 2% less and more volume (steps of 0.02 in ln V), and the shape and atoms relaxed, in the same magnetic order, the pressure changes by +3.67 and −3.28 GPa, which is a bulk modulus of 174 GPa.", "The integral of the spin density's size, which is 0.18 μB per atom, changes by −19.11% when squeezed and by +16.83% when stretched, so d ln m/d ln V is 8.99. The net moment changes by −0.238 and +0.208 μB per formula unit.", "To allow for noise, this repeat takes a kink 1.5 times as large as a first run would. It may leave a strained cell's shape less fully relaxed."], "run_times": {"this_calculation": ["The learned potential PET-OMat, finite-difference Hessian to precondition DFT's relaxation, 4 runs (8 atoms): 1 to 8 s each on 4 vCPUs (AMD EPYC), summing to 11 s."]}}], "notes_on_the_results": {"notes": ["With 2% less and more volume (steps of 0.02 in ln V), and the shape and atoms relaxed, in the same magnetic order, the pressure changes by +3.75 and −3.36 GPa, which is a bulk modulus of 178 GPa.", "The integral of the spin density's size, which is 0.16 μB per atom, changes by −22.54% when squeezed and by +19.63% when stretched, so d ln m/d ln V is 10.54. The net moment changes by −0.257 and +0.223 μB per formula unit.", "The remaining notes are on the crystal's structure and ground state.", "The magnetic order is undecided, since the lowest states are too close to rank with confidence. DFT often gives a metal weak moments that the real one lacks, so this one's may not be real."]}, "run_times": {"this_property": ["Our DFT code, r²SCAN relaxation in a fixed cell, 3 runs (8 atoms, 9×9×9 k-mesh, spin-polarised, 1 step): 5 to 16 s each on 16 vCPUs, summing to 28 s."]}}